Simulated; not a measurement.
{"film": "amorphous In–Zn oxide (In:Zn = 2:1)", "defect": "one added Cl", "series": "Added Cl atoms in amorphous In–Zn oxide (In:Zn = 2:1), from site to site", "method": "Plane-wave PAW DFT in our DFT code, at the one k-point (¼, ¼, ¼) and at the film's own fixed lattice. r²SCAN found the structures, with the middle of a smooth cutoff at 330 eV in the searches and then at 540 eV. HSE06, DD-PBE0 and HISS are single points at those structures, at 510 eV. DD-PBE0 has 1/ε∞ = 0.246 of exact exchange, by the film's calculated ε∞, and HISS is a double range-separated hybrid. An even number of electrons was relaxed without spin, and then tested for a lower magnetic state in r²SCAN, but not in the hybrids. \"HSE06, relaxed\" is no single point, but has each structure converged again in HSE06. At each charge DFT relaxed starting structures about the site. Where a first round of those gave a form of the wanted sort, with an even number of electrons, a learned potential proposed more. The lowest form of that sort was taken, which needn't be the lowest in the cell. Where hops were searched, it then settled, step by step, into any lower minimum that it reaches with its charge kept, either over less than 0.2 eV or, if that minimum is no hop away, by a way no higher than its lowest hop. The film wasn't annealed about it. Only the ion Cl⁻ was searched, between the film's atoms or in the place of an O that it pushes out. The first starts lay within about 3.5 Å of the chosen O, and were followed wherever they relaxed to. A formation energy has the Fermi level at the same method's conduction edge, counts Cl from ½Cl₂ at rest, and has Kumagai and Oba's correction for a charge's images. The edges are from a 2×2×2 mesh through Γ. Electrons that spread over more than a quarter of the atoms are the band's, and give no value. Atoms' charges and spins, lengths and harmonic wavenumbers are r²SCAN's, the last with all but the defect's own atoms held. A free energy adds the ideal gases, those atoms' modes and an O₂'s spin states, less the chosen O's three modes for each O of the film that those atoms include or replace, and no other change in the film's vibrations or edges. To see whether the glass itself had relaxed, each of r²SCAN's forms was undone and relaxed, which can miss a gain. A form one hop away wasn't, and may include one. It's the end of a hop that was recorded, and others may end lower. In, Ga and Zn count as bonded to O, F or N within 2.65, 2.35 and 2.5 Å, and to Cl within 0.35 more. Two anions are bonded within 2.1 Å, or 2.3 with Cl. A metal's count of O leaves out an added O₂. Its bond to O is broken or made if it passes that length by 0.15 Å on both sides. Coordinates are in Å from the middle of the defect's anions, or from the O that has most of a lone hole, as are a form's distances to the chosen site and to other forms. The film's change leaves out any atom that is added or taken out, with its bonds.", "film's_making": "The film is modelled by 8 cubic, periodic and stoichiometric cells of 168 atoms, with no surface and no hydrogen of their own. A learned potential cooled each from a melt, at 30 K/ps from 1,900 to 700 K, at no pressure. Most compositions were cooled more slowly, but those like this one then tend to crystallise. r²SCAN relaxed the cells to zero pressure, though a cube keeps a shear stress of about 1 GPa, and aged them: it put a vacancy (neutral, and +2) or a proton at each O, or a hydride beside each metal atom, relaxed, undid that and relaxed again, and kept any form that was over 0.04 eV lower with no O–O or metal–metal bond. A wider search can still find lower ones. A sputtered or ALD film isn't made so, and its structure may differ.", "known_errors": "At 30 sites of ten such defects in three compositions, r²SCAN's search was repeated with up to twice the starts and other random shakes. Of their 55 forms, 51 kept their energy within 0.05 eV. The other four differed by 0.3 to 0.5 eV (20 to 35% of r²SCAN's mean gap), two each way, so a search can miss a lower form. In cells four times as large, relaxed again in r²SCAN at the lower cutoff and with no new search, 55 formation energies moved by 0.13 eV, and 39 levels by 0.12 (root mean squares; both about 9% of that gap). Those of charged added O, of two holes and of two trapped electrons moved by up to 0.5. At the same structures, 16 r²SCAN levels differed in VASP by 0.04 eV, and 47 formation energies by 0.08 (root mean squares; 3 and 6% of that gap).", "lab_check": "No energy or level of this defect in an amorphous film was compared with a measurement, so those and their trends with composition are unchecked. In crystals, the enthalpies of making ZnCl₂, GaCl₃ and InCl₃ from their metals' oxides and Cl₂, with O₂ given off, were compared with measured ones, at 298 K and with r²SCAN's harmonic modes. HSE06's were 0.06 eV off for each Cl (a root mean square; 25% of these small enthalpies), within our bar of 0.2 eV, r²SCAN's 28%, DD-PBE0's 24% and HISS's 9%. HSE06's changes between metals were off by 12% of the measured changes, within our bar of 50%. None has dispersion, which would lower these open crystals, so errors may cancel there. HSE06's gap of amorphous InGaZnO₄ is 21% under measured ones, and DD-PBE0's and HISS's are 8 to 9% over.", "cell": {"atoms": "In48 Zn24 O96", "side_Å": 13.01, "film's_density_g/cm³": 6.48}, "site": "cell 7, site 147, an O that was chosen at random, apart from its cell's others", "cell's_gap_eV": {"r²SCAN": 0.91, "HSE06": 1.94, "DD-PBE0": 2.59, "HISS": 2.83, "HSE06, relaxed": 2.01}, "calculated_static_permittivity_in_the_correction": 14.2, "charges": [{"charge": "−1", "starting_structures": "45", "it_is": "a chloride ion", "its_anions": [{"atom": "Cl", "its_metals_(and_how_many_O_each_has)": "Zn at 2.40 Å (3 O), In at 2.62 Å (5 O), In at 2.68 Å (5 O)", "Bader_charge_e": -0.66}], "from_the_chosen_site_Å": 3.15, "film's_change": {"furthest_move": "Zn by 1.58 Å", "move_over_0.5_Å": "4 Zn, 3 In and 14 O", "bonds_broken": "5 In–O and 8 Zn–O", "bonds_made": "9 In–O and 4 Zn–O"}, "atoms_within_3.5_Å_xyz": "Cl 0.00 0.00 0.00; Zn 1.66 -1.57 0.73; In -0.37 -0.07 2.59; In -2.08 -1.68 -0.15; O -2.29 -0.50 -1.85; O -1.62 1.52 2.04; O 2.44 -1.58 -0.93; O 0.34 0.83 -2.94; O 0.93 3.02 0.20; O 1.74 -0.88 2.52; O -1.76 -1.82 1.98; In 2.09 -0.23 -2.44", "its_own_atoms'_wavenumbers_cm⁻¹": [232, 212, 167], "formation_energy_eV": {"r²SCAN": -0.69, "HSE06": -0.34, "DD-PBE0": -0.65, "HISS": -0.93, "HSE06, relaxed": -0.39}, "of_which_the_images'_correction_in_r²SCAN_eV": 0.08, "to_add_for_a_free_energy_eV": {"against": "1 bar of Cl₂"}}], "notes": ["At charge −1, this is the form into which it settled while its hops were searched, 0.41 eV under the first search's lowest in r²SCAN.", "At charge −1, the film doesn't go back once the defect is undone, but in r²SCAN stays 0.10 eV over where it began."], "note_on_the_runs": "A run of rough relaxations has up to four, with the time of all and the steps of the longest.", "run_times": ["rough r²SCAN relaxations of a search, in our DFT code, 16 runs (168 to 169 atoms): 61 to 1,787 s each on 4 vCPUs (AMD EPYC, Intel Xeon).", "relaxations with a learned potential, and not DFT (169 atoms): 7 s on one shared H100.", "r²SCAN relaxation and single point, in our DFT code, 4 runs (168 to 169 atoms): 180 to 208 s each on 8 vCPUs (AMD EPYC, Intel Xeon).", "single points in HSE06, DD-PBE0, HISS, with the search for lower states, in our DFT code, 2 runs (169 atoms): 40 to 50 s each on one H100.", "HSE06 relaxation and single point, in our DFT code, 2 runs (169 atoms): 25 to 27 s each on one H100.", "r²SCAN force constants by finite differences, in our DFT code, 3 runs (168 to 169 atoms): 159 to 304 s each on 8 vCPUs (AMD EPYC, Intel Xeon).", "the molecule Cl₂ in each method, with its modes, in our DFT code (2 atoms): 154 s on 8 vCPUs (AMD EPYC 9755).", "single points in HSE06, DD-PBE0, HISS, with the search for lower states, in our DFT code (168 atoms): 51 s on one H200.", "HSE06 relaxation and single point, in our DFT code (168 atoms): 23 s on one H200.", "single points in r²SCAN, HSE06, DD-PBE0, HISS, with the search for lower states, in our DFT code (168 atoms): 124 s on one H200.", "single points in HSE06, with the search for lower states, in our DFT code (168 atoms): 36 s on one H200."]}